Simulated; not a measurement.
{"formula": "IrV3Te8", "space_group": "C2/m", "property": "one free layer's structure and bands, and the energy to peel it off the crystal", "method": {"name": "r²SCAN+rVV10", "program": "dft", "known_error": "Layers with moments or a Hubbard U are all but untested against measurement, and in our tests of r²SCAN+rVV10 on others its exfoliation energies lay within the wide scatter of measurements for three crystals and 35% under the one measurement for a fourth, and of gapless layers only graphene has been compared, whose work function it put 0.3 eV too low."}, "notes": ["The layer's values leave out spin–orbit coupling.", "The free layer keeps the order of spins that it has within the crystal, and no other was tried.", "r²SCAN can give a metal moments that the real one lacks, so the layer's may be false, and so may the bands that it has with them.", "The shortest contact between the crystal's layers is Te–Te.", "The layer was relaxed with about 14 Å of vacuum between its images, keeping its symmetry, and wasn't tested for distortions or unstable vibrations. Its cell is converged to about 0.3% by its stress, with any steps made between relaxations in fixed cells.", "The space group and the ground state are the bulk crystal's, as are the sizes of the errors in the later notes, though their warnings about the method hold for the layer too.", "The remaining notes are on the crystal's structure and ground state.", "r²SCAN+rVV10 can give a metal moments that are too large, or that the real one lacks, and can choose the wrong order."], "caution": "Some of these results are doubtful; see the notes after them.", "values": {"exfoliation_energy_meV_per_Å2": 21.5, "exfoliation_energy_meV_per_atom": 82, "exfoliation_energy_from_a_better_stacking_meV_per_Å2": 21.7, "layer_band_gap_eV": 0.0, "layer_work_function_eV": 5.05, "layer_magnetic_order": "antiferromagnetic", "layer_thickness_between_outermost_nuclei_Å": 3.78, "layer_strain_when_freed_percent": -0.9, "layer_spacing_in_the_crystal_Å": 6.79, "shortest_contact_between_layers_Å": 3.87}, "structure": {"free_layer": {"layer_group_in_its_standard_setting": "cm11", "cell": {"a": 7.38, "b": 12.207, "gamma": 90.0}, "columns": ["element", "x", "y", "height_Å", "moment_within_its_sphere_μB"], "atoms": [["Ir", 0.0, 0.1179, 0.06, -0.06], ["Ir", 0.5, 0.6179, 0.06, 0.06], ["V", 0.219, 0.3258, 0.061, 1.39], ["V", 0.281, 0.8258, 0.061, -1.39], ["V", 0.719, 0.8258, 0.061, -1.39], ["V", 0.781, 0.3258, 0.061, 1.39], ["V", 0.0, 0.6008, 0.133, -1.57], ["V", 0.5, 0.1008, 0.133, 1.57], ["Te", 0.0, 0.265, -1.891, -0.1], ["Te", 0.5, 0.765, -1.891, 0.1], ["Te", 0.0, 0.7612, -1.609, 0.08], ["Te", 0.5, 0.2612, -1.609, -0.08], ["Te", 0.2412, 0.0112, -1.473, 0.01], ["Te", 0.2588, 0.5112, -1.473, -0.01], ["Te", 0.7412, 0.5112, -1.473, -0.01], ["Te", 0.7588, 0.0112, -1.473, 0.01], ["Te", 0.0, 0.927, 1.458, 0.07], ["Te", 0.5, 0.427, 1.458, -0.07], ["Te", 0.0, 0.4243, 1.861, -0.06], ["Te", 0.5, 0.9243, 1.861, 0.06], ["Te", 0.2478, 0.1743, 1.891, -0.08], ["Te", 0.2522, 0.6743, 1.891, 0.08], ["Te", 0.7478, 0.6743, 1.891, 0.08], ["Te", 0.7522, 0.1743, 1.891, -0.08]], "relaxed_in": "r²SCAN+rVV10"}, "bulk_crystal": {"cell": {"a": 12.324, "b": 7.448, "c": 14.155, "beta": 106.28}, "sites": [["Ir", "4i", 0.2249, 0, 0.2522], ["V", "4i", 0.2599, 0, 0.7504], ["V", "8j", 0.0176, 0.2196, 0.252], ["Te", "4i", 0.123, 0, 0.3945], ["Te", "4i", 0.1235, 0, 0.8768], ["Te", "4i", 0.3806, 0, 0.6256], ["Te", "4i", 0.3831, 0, 0.1516], ["Te", "8j", 0.1266, 0.2498, 0.1192], ["Te", "8j", 0.1327, 0.2595, 0.6367]], "relaxed_in": "r²SCAN+rVV10", "starting_structure": "a calculated one from the Alexandria database"}}, "ground_state": {"method": "r²SCAN+rVV10", "program": "dft", "energy_above_hull_meV_per_atom": 85, "magnetic_order": "antiferromagnetic"}, "notes_on_the_results": {"notes": ["By an estimate from runs of rigid layers, the crystal would gain 0.2 meV/Å² by sliding its layers to another stacking.", "The layer's bands touch or nearly do, so in this method any gap is under 0.05 eV.", "The cell given is the layer's magnetic one, with 2 times the area of its chemical cell.", "The remaining notes are on the crystal's structure and ground state.", "The crystal's relaxation began in space group R-3m with 12 atoms in the primitive cell, and didn't keep that symmetry.", "Against the structure on which the magnetic orders were first compared, the lowest one's relaxation strains the crystal by up to 3.3% and shifts atoms by up to 0.34 Å."]}, "run_times": {"this_property": ["r²SCAN+rVV10 single point, 16 runs (spin-polarised): from 77 s (24 atoms, 40 k-points, cell with vacuum) to 12 min (48 atoms, 200 k-points) on 16 vCPUs, summing to 97 min.", "r²SCAN+rVV10 relaxation in a fixed cell, 4 runs (24 atoms, 40 k-points, spin-polarised, cell with vacuum): from 2.1 min (6 steps) to 3.0 min (5 steps) on 16 vCPUs (Intel Xeon), summing to 10 min.", "r²SCAN+rVV10 single point with band energies, 3 runs (24 atoms, 40 k-points, spin-polarised, cell with vacuum): from 61 s (bands at 10 k-points) to 13 min (bands at 83 k-points) on 16 vCPUs (Intel Xeon), summing to 19 min.", "Together these used 34 vCPU-hours."]}}